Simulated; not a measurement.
{"title": "C₂H₅* + H* → C₂H₆(g), at the two atoms of one dimer (Ga–C₂H₅ and As–H) on GaAs(001)-c(4×4)α", "sort": "recombinative desorption", "process": "epitaxy on GaAs from the vapour, or its doping, pretreatment or contamination", "equation": "C₂H₅* + H* → C₂H₆(g)", "surface": "GaAs(001)-c(4×4)α: blocks of three Ga–As dimers on a whole layer of As. It is clean but for the reacting site. The site is the two atoms of one dimer (Ga and As), of which the first bears C₂H₅ and the second H. That dimer is the middle one of its block. In the equation, * marks a group on the surface.", "series": [{"series": "recombinative desorption, as the reaction changes (crystal: GaAs; face: (001)-c(4×4)α; cover of the other sites: none; site: the two atoms of one dimer)", "what_changes": "the reaction", "here": "C₂H₅* + H* → C₂H₆(g), at the two atoms of one dimer (Ga–C₂H₅ and As–H)"}, {"series": "recombinative desorption, as the face changes (reaction: C₂H₅* + H* → C₂H₆(g); crystal: GaAs; cover of the other sites: none)", "what_changes": "the face", "here": "(001)-c(4×4)α, at the two atoms of one dimer (Ga–C₂H₅ and As–H)"}], "method": {"slab": "The slab has 8 atomic layers, and was built at the bulk's r²SCAN+rVV10 lattice constants. Its lowest two layers are held, as is the underside's ending of H on three dangling bonds in four. The top's reconstruction and cover were chosen, and weren't tested against others. For this record DFT relaxed all but the 28 held atoms of the slab's 82 (Ga₂₇As₃₅C₂H₁₈), in a periodic cell of 11.30 by 11.30 Å at 90° (1.28 nm²) that is 27.5 Å high.", "dft": "Plane-wave PAW DFT in our DFT code, with a cutoff of 510 eV (around which the plane waves fade out), a 2×2 mesh of k-points shifted from Γ by 0.5 and 0.5 of a step, Gaussian smearing of 0.02 eV and a dipole correction. Each gas is one molecule in a box, at the same cutoff. Structures were converged on r²SCAN+rVV10's own forces, to 0.03 eV/Å unless a doubt says otherwise, by our optimiser, in which a learned potential only chooses the next point. Each energy is then a single point with a search for lower electronic states, magnetic ones included. The values in HSE06-D3(BJ), rev-vdW-DF2 and RPBE are such single points on r²SCAN+rVV10's structures, and not those methods' own minima or saddles. RPBE has no dispersion term, so can put a state that dispersion binds, as it does a large adsorbed molecule, far too high. The values on a finer k-mesh are single points on the same structures. VASP 6.6.1 repeated r²SCAN+rVV10's single points, with its own PAW datasets and a cutoff of 600 eV.", "search": "Paths were searched with the potential PET-MAD (PET-MAD-S 1.6, learned from r²SCAN without spin), with D3(BJ) added. From 1 choice of reacting atoms it relaxed 112 poses with the bonds half made, tried to climb from 16 of them to saddles, and drove the bonds from 10 other starts, and found 9 paths, repeats included. 3 of the lowest paths were then tried in DFT. The record gives one that runs downhill from the gas if there is one, and otherwise the lowest, preferring those without side reactions. Each saddle has a negative curvature in DFT, and was followed down on both sides. A lower path, or another reaction altogether, may exist.", "zero_point_terms": "They are harmonic, from the vibrations of 14 atoms at and around the reacting bonds, with all the others held. Each is for r²SCAN+rVV10's own states, and needn't suit a method whose value is between others."}, "known_errors": ["This sort of step missed our check against measurements. Against 6 measured barriers to the desorption of H₂ from Si, Ge and diamond, and of HCl and HBr from Ge, with zero-point terms added and the lowest of our mechanisms for each, r²SCAN+rVV10 was off by 0.33 eV on average (15% of their mean size), and too high in 4. On the same structures the error was 0.34 eV (15%) in HSE06-D3(BJ), 0.43 eV (19%) in rev-vdW-DF2, 0.49 eV (21%) in RPBE. Of 8 differences over 0.3 eV between those cases, r²SCAN+rVV10 had the right sign in 8, and was off by 0.63 eV (39%) on average. Most of the references rest on desorption peaks with an assumed prefactor, and are uncertain by about 15%. The largest misses, on diamond, are each for one mechanism. ", "In 94 random steps of this kind, a second search with two to four times the tries found a path more than 0.1 eV lower, or one with no barrier, in 6, where barriers averaged 1.0 eV. Six slower ones hadn't ended, and neither search can find a mechanism that wasn't among its routes.", "On our structures, mostly of non-metals, VASP's single points repeated 133 of r²SCAN+rVV10's barriers to 0.008 eV on average (1% of their mean size), and 159 reaction energies to 0.012 eV (1%). A finer k-mesh moved such values by under 0.01 eV on average (under 1%), and by 0.17 eV at most.", "Energies are electronic ones, extrapolated to no smearing, with no zero-point, thermal or entropy terms and no spin–orbit coupling. They hold for this slab and coverage, and the slab's size wasn't varied for this case."], "doubts": ["Some of these results are doubtful; see the notes after them."], "reacting_bonds": {"site_and_mechanism": "the two groups join and leave", "bonds_to_form": ["C76–H75"], "bonds_to_break": ["Ga4–C76", "As6–H75"]}, "outcome": "One saddle was found on the path.", "values": [{"quantity": "barrier", "definition": "The energy of the saddle less that of the surface before the step. The path itself starts 0.20 eV above the latter, and no barrier between those two was calculated.", "eV": {"r²SCAN+rVV10": 1.42, "HSE06-D3(BJ)": 1.51, "rev-vdW-DF2": 1.33, "RPBE": 1.39, "r²SCAN+rVV10 on a finer k-mesh": 1.42, "r²SCAN+rVV10 in VASP": 1.41}, "agreement": "The slab's 3 methods with dispersion span 0.18 eV, or 13% of r²SCAN+rVV10's value.", "zero_point_term_to_add_eV": {"r²SCAN+rVV10": -0.06}}, {"quantity": "reverse barrier", "definition": "The energy of the saddle less that of the path's end.", "eV": {"r²SCAN+rVV10": 1.86, "HSE06-D3(BJ)": 1.96, "rev-vdW-DF2": 1.89, "RPBE": 2.0, "r²SCAN+rVV10 on a finer k-mesh": 1.86, "r²SCAN+rVV10 in VASP": 1.87}, "agreement": "The slab's 3 methods with dispersion span 0.10 eV, or 5% of r²SCAN+rVV10's value.", "zero_point_term_to_add_eV": {"r²SCAN+rVV10": -0.14}}, {"quantity": "reaction energy", "definition": "The energy of the products apart less that of the surface before the step. It's negative where the step releases energy. The surface after is the lowest of 2 relaxed forms.", "eV": {"r²SCAN+rVV10": -0.17, "HSE06-D3(BJ)": -0.11, "rev-vdW-DF2": -0.33, "RPBE": -0.76, "r²SCAN+rVV10 on a finer k-mesh": -0.17, "r²SCAN+rVV10 in VASP": -0.18}, "agreement": "The slab's 3 methods with dispersion agree on the sign, and span 0.22 eV, or 129% of r²SCAN+rVV10's value. RPBE, without dispersion, has the same sign as r²SCAN+rVV10.", "zero_point_term_to_add_eV": {"r²SCAN+rVV10": 0.06}}, {"quantity": "reaction energy before anything leaves", "definition": "The energy of the path's end less that of the surface before the step.", "eV": {"r²SCAN+rVV10": -0.45, "HSE06-D3(BJ)": -0.44, "rev-vdW-DF2": -0.56, "RPBE": -0.61, "r²SCAN+rVV10 on a finer k-mesh": -0.45, "r²SCAN+rVV10 in VASP": -0.46}, "agreement": "The slab's 3 methods with dispersion agree on the sign, and span 0.12 eV, or 27% of r²SCAN+rVV10's value. RPBE, without dispersion, has the same sign as r²SCAN+rVV10.", "zero_point_term_to_add_eV": {"r²SCAN+rVV10": 0.08}}, {"quantity": "desorption energy of what leaves", "definition": "The energy of the products apart less that of the path's end. It includes the surface's relaxation afterwards, and no barrier to it was searched for.", "eV": {"r²SCAN+rVV10": 0.27, "HSE06-D3(BJ)": 0.34, "rev-vdW-DF2": 0.23, "RPBE": -0.15, "r²SCAN+rVV10 on a finer k-mesh": 0.27, "r²SCAN+rVV10 in VASP": 0.28}, "agreement": "The slab's 3 methods with dispersion agree on the sign, and span 0.11 eV, or 41% of r²SCAN+rVV10's value. RPBE, without dispersion, has the opposite sign to r²SCAN+rVV10.", "zero_point_term_to_add_eV": {"r²SCAN+rVV10": -0.02}}], "rate_constants": {"about": "log₁₀ of rates in s⁻¹ over one saddle at one site, by harmonic transition-state theory. Each takes its method's energies, and r²SCAN+rVV10's quantum vibrations of the atoms that the zero-point terms cover, with those under 50 cm⁻¹ raised to that. The spread is that of the methods with dispersion. It isn't the whole error, since tunnelling, other paths, anharmonic motion and the other atoms' entropy are left out. None is given where a barrier is too low for the theory, or from a molecule that the method binds by under 3kT. They haven't been checked against measurements, and aren't rates of growth or etching.", "tables": [{"of": "From the surface before the step over the saddle.", "rates": [{"celsius": 400, "log10_per_second": {"r²SCAN+rVV10": 2.6, "HSE06-D3(BJ)": 1.9, "rev-vdW-DF2": 3.3, "RPBE": 2.9}, "spread_in_decades": 1.4}, {"celsius": 550, "log10_per_second": {"r²SCAN+rVV10": 4.5, "HSE06-D3(BJ)": 3.9, "rev-vdW-DF2": 5.0, "RPBE": 4.7}, "spread_in_decades": 1.1}, {"celsius": 700, "log10_per_second": {"r²SCAN+rVV10": 5.8, "HSE06-D3(BJ)": 5.3, "rev-vdW-DF2": 6.3, "RPBE": 6.0}, "spread_in_decades": 1.0}]}, {"of": "Backwards from the path's end over the saddle. The molecule can desorb instead, so this doesn't rank gases by how readily they react.", "rates": [{"celsius": 400, "log10_per_second": {"r²SCAN+rVV10": -1.3, "HSE06-D3(BJ)": -2.0, "rev-vdW-DF2": -1.5, "RPBE": null}, "spread_in_decades": 0.7}, {"celsius": 550, "log10_per_second": {"r²SCAN+rVV10": 1.1, "HSE06-D3(BJ)": 0.5, "rev-vdW-DF2": null, "RPBE": null}}, {"celsius": 700, "log10_per_second": {"r²SCAN+rVV10": null, "HSE06-D3(BJ)": 2.2, "rev-vdW-DF2": null, "RPBE": null}}]}]}, "states": {"about": "All of these are r²SCAN+rVV10's, unless a key names another method. An atom's number is its place in the cell, and a bonded neighbour is any atom within about 1.3 times the sum of the covalent radii, which at a saddle can be a mere contact. Energies count from the surface before the step, with any arriving gas far away. An imaginary wavenumber is from DFT's curvature along a direction that the optimiser's model gave, so its size is a lower limit. Bader's charges are left out where their basins were doubtful, and on a slab with covalent bonds between like atoms, where their signs can mislead. Löwdin's are on another scale, and are too positive by the electrons that their orbitals miss, as their mean shows. A slab's gap and edges are those of the whole thin slab at its k-points, surface states and underside included, so they aren't the material's own. Those points omit Γ, so they can overstate even the slab's gap, and serve only to compare states. Where a molecule has no bound empty level, its LUMO is a state of its box. The dipole is the whole cell's, and is positive where its positive end is on top.", "in_order": [{"state": "the surface before the step", "is": "a minimum", "energy_eV": 0.0, "lengths_Å": {"C76–H75": 4.09, "Ga4–C76": 1.97, "As6–H75": 1.51}, "bonded_neighbours_Å": {"Ga4": "C76 1.97, As11 2.45, As10 2.45, As6 2.62", "As6": "H75 1.51, As12 2.47, As14 2.47, Ga4 2.62", "H75": "As6 1.51", "C76": "H81 1.09, H82 1.09, C77 1.53, Ga4 1.97"}, "loewdin_charges_e": {"Ga4": 0.32, "As6": 0.21, "H75": 0.06, "C76": -0.51, "mean of all atoms": 0.03}, "gap_eV": {"r²SCAN+rVV10": 1.03, "HSE06-D3(BJ)": 1.48}, "band_edges_from_the_vacuum_eV": {"r²SCAN+rVV10": {"highest_filled": -4.69, "lowest_empty": -3.66}, "HSE06-D3(BJ)": {"highest_filled": -4.92, "lowest_empty": -3.43}}, "dipole_e_Å": 0.01}, {"state": "the path's start", "is": "a minimum", "energy_eV": 0.2, "lengths_Å": {"C76–H75": 2.84, "Ga4–C76": 1.97, "As6–H75": 1.57}, "other_bonds_since_the_reactants": "Ga4–As6 parted"}, {"state": "the saddle", "is": "a saddle", "energy_eV": 1.42, "lengths_Å": {"C76–H75": 1.56, "Ga4–C76": 2.16, "As6–H75": 1.89}, "angles_deg": {"Ga4–C76–H75": 51, "As6–H75–C76": 167}, "imaginary_wavenumber_per_cm": 1209, "bonded_neighbours_Å": {"Ga4": "H75 1.70, C76 2.16, As10 2.38, As11 2.38, As6 2.93", "As6": "H75 1.89, As12 2.48, As14 2.48, Ga4 2.93", "H75": "Ga4 1.70, As6 1.89", "C76": "H81 1.09, H82 1.10, C77 1.52, Ga4 2.16"}, "loewdin_charges_e": {"Ga4": 0.34, "As6": -0.06, "H75": 0.15, "C76": -0.47, "mean of all atoms": 0.03}, "gap_eV": {"r²SCAN+rVV10": 1.15, "HSE06-D3(BJ)": 1.6}, "dipole_e_Å": 0.11}, {"state": "the path's end", "is": "a minimum", "energy_eV": -0.45, "lengths_Å": {"C76–H75": 1.1, "Ga4–C76": 3.33, "As6–H75": 4.01}, "bonded_neighbours_Å": {"Ga4": "As10 2.40, As11 2.40, As6 2.48", "As6": "Ga4 2.48, As12 2.51, As14 2.51", "H75": "C76 1.10", "C76": "H81 1.09, H82 1.09, H75 1.10, C77 1.52"}, "loewdin_charges_e": {"Ga4": 0.24, "As6": 0.02, "H75": 0.16, "C76": -0.41, "mean of all atoms": 0.03}, "gap_eV": {"r²SCAN+rVV10": 1.15, "HSE06-D3(BJ)": 1.6}, "dipole_e_Å": -0.08}, {"state": "the surface after the step", "is": "a minimum", "bonded_neighbours_Å": {"Ga4": "As10 2.40, As11 2.40, As6 2.47", "As6": "Ga4 2.47, As12 2.50, As14 2.50"}, "loewdin_charges_e": {"Ga4": 0.25, "As6": 0.02, "mean of all atoms": 0.03}, "gap_eV": {"r²SCAN+rVV10": 1.16, "HSE06-D3(BJ)": 1.6}, "band_edges_from_the_vacuum_eV": {"r²SCAN+rVV10": {"highest_filled": -4.94, "lowest_empty": -3.79}, "HSE06-D3(BJ)": {"highest_filled": -5.14, "lowest_empty": -3.54}}, "dipole_e_Å": -0.17}, {"state": "the leaving gas", "is": "a molecule of C₂H₆", "lengths_Å": {"C76–H75": 1.09}, "bonded_neighbours_Å": {"H75": "C76 1.09", "C76": "H75 1.09, H82 1.09, H81 1.09, C77 1.52"}, "loewdin_charges_e": {"H75": 0.2, "C76": -0.44, "mean of all atoms": 0.04}, "homo_lumo_gap_eV": {"r²SCAN+rVV10": 8.38, "HSE06-D3(BJ)": 8.78}}]}, "structures": {"about": "Positions in Å of the reacting groups and the atoms that hold them, with the vacuum along +z. The slab is periodic in its plane, so two bonded atoms may be printed a cell apart. The minima and saddles are r²SCAN+rVV10's.", "the path's start": "Ga4 5.92 5.92 16.75; As6 8.46 8.46 16.77; As10 7.11 4.32 15.39; As11 4.32 7.11 15.41; As12 9.89 7.11 15.24; As14 7.11 9.88 15.24; H75 7.35 7.35 16.77; C76 5.96 5.81 18.71; C77 7.26 5.20 19.24; H78 7.26 5.15 20.33; H79 7.40 4.18 18.87; H80 8.13 5.79 18.94; H81 5.80 6.82 19.10; H82 5.09 5.22 19.00", "the saddle": "Ga4 6.24 6.24 16.44; As6 8.30 8.30 16.77; As10 7.16 4.30 15.41; As11 4.30 7.16 15.41; As12 9.86 7.08 15.26; As14 7.08 9.85 15.26; H75 7.08 7.13 17.62; C76 6.29 6.21 18.60; C77 7.44 5.43 19.21; H78 7.27 5.25 20.27; H79 7.57 4.46 18.72; H80 8.39 5.97 19.11; H81 6.07 7.14 19.13; H82 5.36 5.63 18.61", "the path's end": "Ga4 6.49 6.48 16.19; As6 8.19 8.19 16.78; As10 7.14 4.31 15.43; As11 4.31 7.14 15.44; As12 9.86 7.10 15.26; As14 7.10 9.85 15.26; H75 5.86 5.44 18.55; C76 5.03 4.72 18.61; C77 5.54 3.32 18.92; H78 4.71 2.62 18.97; H79 6.21 2.96 18.14; H80 6.07 3.29 19.87; H81 4.35 5.09 19.38; H82 4.49 4.75 17.66"}, "notes_on_the_results": {"doubts": ["As relaxed, the path's start differs from the surface as it was built and described: it has lost 1 Ga–As bond."]}, "run_times": ["relaxations with the learned potential PET-MAD and D3(BJ) (82 atoms): 36 s on 8 vCPUs (AMD EPYC).", "search for the step's paths with the learned potential PET-MAD and D3(BJ) (82 atoms): 1,605 s on 16 vCPUs (Intel Xeon).", "r²SCAN+rVV10 relaxation in our DFT code, with the learned potential PET-MAD choosing the steps, 3 runs (74 to 82 atoms): 62 to 233 s each on 16 vCPUs (AMD EPYC, AMD EPYC 9755, Intel Xeon).", "r²SCAN+rVV10 single point in our DFT code, with a search for lower electronic states, 7 runs (74 to 82 atoms): 219 to 604 s each on 16 vCPUs (AMD EPYC, Intel Xeon).", "r²SCAN+rVV10 search for saddles and their ends in our DFT code, with the learned potential PET-MAD choosing the steps (82 atoms): 2,709 s on 16 vCPUs (Intel Xeon).", "r²SCAN+rVV10 relaxation of a molecule in our DFT code, with the learned potential PET-MAD choosing the steps (8 atoms): 27 s on 8 vCPUs (AMD EPYC).", "r²SCAN+rVV10 single point of a molecule in our DFT code, with a search for lower electronic states, 2 runs (8 atoms): 16 to 25 s each on 8 vCPUs (AMD EPYC, AMD EPYC 9755).", "rev-vdW-DF2 single point of a molecule in our DFT code, with a search for lower electronic states (8 atoms): 23 s on 8 vCPUs (AMD EPYC 9755).", "RPBE single point of a molecule in our DFT code, with a search for lower electronic states (8 atoms): 8 s on 8 vCPUs (AMD EPYC 9755).", "HSE06-D3(BJ) single point of a molecule in our DFT code, with a search for lower electronic states (8 atoms): 27 s on 8 vCPUs (AMD EPYC 9755).", "rev-vdW-DF2 single point in our DFT code, with a search for lower electronic states (82 atoms): 623 s on 16 vCPUs (Intel Xeon).", "RPBE single point in our DFT code, with a search for lower electronic states (82 atoms): 397 s on 16 vCPUs (Intel Xeon).", "HSE06-D3(BJ) single point in our DFT code, with a search for lower electronic states (82 atoms): 24 s on one H100.", "r²SCAN+rVV10 single point in our DFT code, with a search for lower electronic states (82 atoms): 312 s on 32 vCPUs (AMD EPYC).", "rev-vdW-DF2 single points on 3 structures in our DFT code, with a search for lower electronic states (82 atoms): 811 s on 16 vCPUs (AMD EPYC 9755).", "RPBE single points on 3 structures in our DFT code, with a search for lower electronic states (82 atoms): 341 s on 16 vCPUs (AMD EPYC).", "HSE06-D3(BJ) single points on 3 structures in our DFT code, with a search for lower electronic states (82 atoms): 69 s on one H100.", "r²SCAN+rVV10 single points on 3 structures in our DFT code, with a search for lower electronic states (82 atoms): 554 s on 32 vCPUs (AMD EPYC).", "r²SCAN+rVV10 force constants by finite differences in our DFT code, 4 runs (74 to 82 atoms): 752 to 3,852 s each on 16 vCPUs (AMD EPYC, Intel Xeon).", "r²SCAN+rVV10 force constants by finite differences in our DFT code (8 atoms): 358 s on 8 vCPUs (AMD EPYC 9755)."]}